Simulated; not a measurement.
{"formula": "Ba3Bi2MgO9", "space_group": "P-3m1", "property": "dielectric response", "method": {"name": "r²SCAN perturbation theory, at 0 K", "program": "dft", "known_error": "In our tests against measurements, in r²SCAN, electronic permittivities were typically 5% off (81 crystals)."}, "notes": ["HSE06, or a U, can also open a gap in a crystal that is really a metal, and an insulator's response then doesn't apply to it.", "The remaining notes are on the crystal's structure and ground state.", "The ground state's two gaps alone don't show whether spin–orbit coupling has inverted the bands."], "caution": "The crystal's structure or ground state is in some doubt; see the notes after the results.", "structure": {"cell": {"a": 5.932, "c": 7.28}, "sites": [["Ba", "1a", 0, 0, 0], ["Ba", "2d", "1/3", "2/3", 0.3409], ["Bi", "2d", "1/3", "2/3", 0.8212], ["Mg", "1b", 0, 0, 0.5], ["O", "3e", 0.5, 0, 0], ["O", "6i", 0.1659, 0.8341, 0.6682]], "relaxed_in": "r²SCAN", "starting_structure": "a calculated one from the Alexandria database"}, "values": {"static_permittivity": null, "electronic_permittivity": null, "ionic_permittivity": null, "refractive_index": null, "principal_refractive_indices": null, "birefringence": null, "reflectance_below_the_gap": null, "electronic_polarisability_Å3_per_formula_unit": null, "static_permittivity_tensor": null, "electronic_permittivity_tensor": null, "born_charges_e": null, "infrared_active_frequencies_cm-1": null, "permittivity_that_each_adds": null, "other_optical_frequencies_cm-1": null, "highest_polar_longitudinal_frequency_cm-1": null}, "ground_state": {"method": "r²SCAN", "program": "dft", "energy_above_hull_meV_per_atom": 0, "magnetic_order": "none"}, "notes_on_the_results": {"notes": ["No permittivity is given. In r²SCAN the crystal has no gap, so it screens a steady field completely.", "The crystal has no gap in r²SCAN, and a separate run found one of 0.70 eV in HSE06. Band gap in HSE06, with spin–orbit coupling: 0.74 eV, against 0.70 eV without it. With it the least direct gap is 0.76 eV.", "The remaining notes are on the crystal's structure and ground state.", "The ground state's bands, in r²SCAN, touch or overlap only slightly, and that functional can close a real gap."]}}